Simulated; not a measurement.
{"formula": "SrV2O6", "space_group": "Pnma", "property": "lattice thermal conductivity", "of": {"temperature_K": 600}, "method": {"name": "the phonons' Boltzmann equation with three-phonon, four-phonon and isotope scattering, and wave-like tunnelling between branches, on forces from r²SCAN", "program": "The DFT code, phono3py 4.13 and FourPhonon 1.3, with our own scripts for the force constants", "known_error": "In our test of r²SCAN near 300 K on 7 crystals with such strongly damped phonons, it was typically a factor of 1.4 from the measured value, and mostly too low."}, "notes": ["The conductivity is a mean over directions, for the perfect lattice as it is at 0 K, whether or not that survives to this temperature.", "The force constants were fitted to the forces in 40 randomly displaced supercells, with Born charges found by perturbation theory with r²SCAN.", "The strongest bonds set the cubic forces' share, which says little of a loosely held atom.", "The carriers' medians are weighted by the heat that each mode carries, and that of the free path needn't be the product of the other two. These medians follow whichever modes still carry the heat, so more scattering can raise them.", "The carriers' speed along a direction is only its part that way, and the figures that name no direction are of the mean.", "Branches are counted from the lowest at each wavevector.", "The phonons' mesh has 165 wavevectors, and a listed mode's share of the heat is that of all its equivalent wavevectors together. The modes nearest Γ also stand for the longer waves that the mesh misses, so their shares, and those of the lowest frequencies, depend on the mesh.", "Tunnelling between branches is in the conductivity, and is left out of the shares of the heat and of the medians.", "The grains' walls are taken to scatter every phonon. The values by axis within one grain have the bulk crystal's tunnelling.", "An element's sites are numbered in the order in which the structure lists them.", "Wavevectors q are in the reciprocal axes of the conventional cell.", "The remaining notes are on the crystal's structure and ground state.", "In our tests on thirteen oxides of pentavalent V, the gap in r²SCAN was from 13% narrower than the measured one to 30% wider, and more often wider."], "caution": "Some of these results are doubtful; see the notes after them.", "values": {"conductivity_W_per_m_K": 2.1, "conductivity_by_axis_W_per_m_K": {"a": 1.4, "b": 3.9, "c": 1.2}, "isotopically_pure_conductivity_W_per_m_K": 2.2, "conductivity_in_100_nm_grains_W_per_m_K": 2.0, "conductivity_by_axis_within_one_100_nm_grain_W_per_m_K": {"a": 1.3, "b": 3.6, "c": 1.1}, "frequency_below_which_heat_is_carried_in_100_nm_grains_cm-1": {"50%": 91, "90%": 613}, "percent_of_heat_by_the_lowest_three_branches_in_100_nm_grains": 35, "lattice_thermal_diffusivity_mm2_per_s": 0.71, "isochoric_heat_capacity_MJ_per_m3_K": 3.01, "heat_carriers": {"median_free_path_nm": 3.7, "median_speed_km_per_s": 2.7, "median_lifetime_ps": 1.9, "percent_of_heat_capacity_that_carries_half_the_heat": 1.9}, "heat_carriers_along_the_best_direction": {"median_speed_km_per_s": 2.4, "median_lifetime_ps": 1.0, "percent_of_heat_capacity_that_carries_half_the_heat": 2.8}, "heat_carriers_along_the_worst_direction": {"median_speed_km_per_s": 1.9, "median_lifetime_ps": 2.6, "percent_of_heat_capacity_that_carries_half_the_heat": 0.35}, "frequency_below_which_heat_is_carried_cm-1": {"50%": 81, "90%": 601}, "percent_of_heat_by_frequency_cm-1": {"0 to 100": 57, "100 to 200": 17, "200 to 300": 2, "300 to 400": 7, "400 to 500": 2, "500 to 600": 5, "600 to 700": 5, "over 700": 5}, "percent_of_heat_by_branch": {"1": 14, "2": 18, "3": 9, "4": 3, "5": 5, "6": 3, "7 to 108": 48}, "modes_that_carry_the_most_heat": [{"branch": 3, "at": "q = (1/5, 0, 0)", "equivalent_wavevectors": 2, "frequency_cm-1": 37, "speed_km_per_s": 5.1, "lifetime_ps": 9.9, "percent_of_heat": 2.9}, {"branch": 5, "at": "q = (1/5, 1/11, 0)", "equivalent_wavevectors": 4, "frequency_cm-1": 71, "speed_km_per_s": 5.8, "lifetime_ps": 3.6, "percent_of_heat": 2.8}, {"branch": 2, "at": "q = (0, 1/11, 0)", "equivalent_wavevectors": 2, "frequency_cm-1": 31, "speed_km_per_s": 3.8, "lifetime_ps": 13, "percent_of_heat": 2.7}, {"branch": 2, "at": "q = (1/5, 0, 0)", "equivalent_wavevectors": 2, "frequency_cm-1": 25, "speed_km_per_s": 3.6, "lifetime_ps": 19, "percent_of_heat": 2.7}, {"branch": 2, "at": "q = (1/5, 1/11, 0)", "equivalent_wavevectors": 4, "frequency_cm-1": 36, "speed_km_per_s": 3.1, "lifetime_ps": 9.7, "percent_of_heat": 2.2}, {"branch": 7, "at": "q = (1/5, 1/11, 1/3)", "equivalent_wavevectors": 8, "frequency_cm-1": 82, "speed_km_per_s": 4.7, "lifetime_ps": 2.1, "percent_of_heat": 2.0}, {"branch": 2, "at": "q = (0, 0, 1/3)", "equivalent_wavevectors": 2, "frequency_cm-1": 32, "speed_km_per_s": 3.5, "lifetime_ps": 8.2, "percent_of_heat": 1.7}, {"branch": 1, "at": "q = (1/5, 1/11, 1/3)", "equivalent_wavevectors": 8, "frequency_cm-1": 40, "speed_km_per_s": 3.0, "lifetime_ps": 4.5, "percent_of_heat": 1.7}], "heat_capacity_weighted_anharmonic_linewidth_percent_of_frequency": 5.0, "cubic_forces_at_classical_thermal_displacements_percent_of_harmonic": 22, "four_phonon_percent_of_heat_carrying_phonons_scattering": 14, "tunnelling_percent_of_conductivity": 29}, "structure": {"cell": {"a": 9.688, "b": 3.645, "c": 12.72}, "sites": [["Sr", "4c", 0.1338, 0.25, 0.1175], ["V", "4c", 0.0025, 0.25, 0.6327], ["V", "4c", 0.2427, 0.25, 0.4065], ["O", "4c", 0.0336, 0.25, 0.4036], ["O", "4c", 0.171, 0.25, 0.6082], ["O", "4c", 0.2818, 0.25, 0.284], ["O", "4c", 0.308, 0.25, 0.9306], ["O", "4c", 0.3927, 0.25, 0.4749], ["O", "4c", 0.4744, 0.25, 0.7399]], "relaxed_in": "r²SCAN", "starting_structure": "a measured one from the Crystallography Open Database"}, "ground_state": {"method": "r²SCAN", "program": "dft", "energy_above_hull_meV_per_atom": 0, "magnetic_order": "none"}, "notes_on_the_results": {"notes": ["The conductivity would be 16% higher without four-phonon scattering, and 1% lower in the relaxation-time approximation.", "Our own correction for the longest sound waves, which phono3py's mesh samples poorly, gives 9% of the conductivity.", "Tunnelling isn't calculated again for the mean values without four-phonon scattering, with one isotope of each element and in grains, but is held at 0.63 W/(m K).", "By the fitted force constants, the lowest optical mode at Γ is 57 cm⁻¹, moving the atoms mostly along c, with 38% of its kinetic energy on V (20% on V1 and 18% on V2), 35% on Sr and 28% on O; and the lowest mode of the waves that double the cell, at q = (0, 0, 1/2), is 35 cm⁻¹, moving the atoms mostly along a, with 35% of its kinetic energy on V (19% on V1 and 16% on V2), 33% on O and 32% on Sr. Under 40 cm⁻¹ the fit can be off by tens of cm⁻¹, and can hide a weak instability.", "At 600 K its phonons are strongly damped. Heat then also shifts their frequencies, which is left out, and can change the value by a third or more.", "A separate calculation of its harmonic spectrum, by frozen waves, found no imaginary mode at its own wavevectors."]}, "run_times": {"this_property": ["Drawing of randomly displaced supercells: 3 s on 4 vCPUs (AMD EPYC).", "r²SCAN single point, 44 runs: from 13 s (180 atoms, 1 k-point) to 43 s (180 atoms, 4 k-points) on 16 vCPUs (AMD EPYC), summing to 17 min.", "r²SCAN DFPT permittivity and Born charges with their ground state (36 atoms, 20 k-points, further k-points of its own for the field's response): 26 s on 16 vCPUs (AMD EPYC).", "phono3py and FourPhonon, phonon Boltzmann transport with three-phonon scattering and randomly sampled four-phonon processes, after a fit of force constants to given forces (36 atoms, 165 three-phonon q-points): 7.2 min on 16 vCPUs (AMD EPYC).", "Together these used 6.5 vCPU-hours."]}}